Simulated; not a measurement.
{"formula": "CdSe", "space_group": "P6_3mc", "property": "an insulator's quasiparticle gap, as photoemission measures it", "method": {"name": "a repeat of G₀W₀, starting from the crystal as relaxed in r²SCAN+rVV10", "program": "VASP 6.6.1", "settings": {"start": "r²SCAN"}, "as_run": ["G₀W₀ was repeated only on a coarser k-mesh and with the smaller bases, with no estimate of the repeat's own error. The corrections for finer meshes and for the largest basis are our DFT code's in both results, and are unchecked."], "by_quantity": ["band gap, least direct gap: G₀W₀ from r²SCAN"], "the_first_calculation_in_general": "One step of many-body perturbation theory corrects a starting functional's band edges for screened exchange and correlation. Excitons, phonons and spin–orbit coupling, which usually lower absorption edges, are left out. Started from r²SCAN it averaged 0.1 eV above 24 simple solids' measured gaps, and started from HSE06 0.3, scattering by 0.2. From r²SCAN, shallow filled d levels left gaps too narrow, by 1.4 eV in CuCl and 0.5 in ZnO, probably partly because our basis is incomplete. Our DFT code calculates the quasiparticle levels. Our own scripts extrapolate them in plane waves and k-points, interpolate the corrections onto the crystal's denser bands, and for heavy atoms may estimate spin–orbit coupling from its effect in r²SCAN."}, "notes": ["VASP repeated G₀W₀ from r²SCAN on the ground state's structure, with its own PAW files, on 8 k-points. VASP also repeated the runs that extrapolate the basis, up to a cutoff of 260 eV in the screening, on a coarse mesh. The corrections for finer meshes and higher cutoffs are our DFT code's."], "caution": "Some of these results are doubtful; see the notes after them.", "structure": {"cell": {"a": 4.317, "c": 7.041}, "sites": [["Cd", "2b", "1/3", "2/3", 0], ["Se", "2b", "1/3", "2/3", 0.3759]], "relaxed_in": "r²SCAN+rVV10", "starting_structure": "a measured one from the Crystallography Open Database"}, "values": {"band_gap_by_G₀W₀_from_r²SCAN_in_eV": 1.89, "least_direct_gap_by_G₀W₀_from_r²SCAN_in_eV": 1.89, "excess_of_the_least_direct_gap_over_the_band_gap_by_G₀W₀_from_r²SCAN_in_eV": 0}, "notes_on_the_results": {"notes": ["Band gap by G₀W₀: 1.89 eV with VASP's runs in place of those of our DFT code, against 1.82 from our DFT code alone.", "G₀W₀ was repeated only on a coarser k-mesh and with the smaller bases, with no estimate of the repeat's own error. The corrections for finer meshes and for the largest basis are our DFT code's in both results, and are unchecked."]}, "run_times": {"this_calculation": ["VASP, G₀W₀@r²SCAN quasiparticle energies with their ground state, 3 runs (4 atoms, 2×2×2 k-mesh): from 84 s (304 bands, 100 eV screening cutoff) to 7.7 min (1,120 bands, 260 eV screening cutoff) on 16 vCPUs (AMD EPYC), summing to 12 min."]}}